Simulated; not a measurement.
{"formula": "Ba2Au5Si2", "space_group": "P4/mmm", "property": "electric field gradients and quadrupole couplings", "method": {"name": "r²SCAN", "program": "dft", "known_error": "These runs use's own PAW data, which differ from the ground state's."}, "notes": ["The gradients are for atoms at rest. Vzz is the tensor's principal value of largest size. A coupling is the size of eQVzz/h, for the isotope's tabulated quadrupole moment Q (Stone, IAEA, INDC(NDS)-0833, 2021). A site's number counts its element's sites in the structure's order.", "Spin–orbit coupling is left out, which can move the gradients at and beside Au. In our tests it moved some heavy elements' by next to nothing, and Bi's in Bi₂Se₃ by over half."], "caution": "Some of these results are doubtful; see the notes after them.", "values": {"sites": {"Ba1": {"Vzz_1e21_V_per_m2": 0.61, "asymmetry": 0.0, "isotope": "137Ba", "quadrupole_coupling_size_MHz": 3.48, "highest_NQR_line_MHz": 1.74}, "Ba2": {"Vzz_1e21_V_per_m2": -6.56, "asymmetry": 0.0, "isotope": "137Ba", "quadrupole_coupling_size_MHz": 37.5, "highest_NQR_line_MHz": 18.7}, "Au1": {"Vzz_1e21_V_per_m2": -67.5, "asymmetry": 0.0, "Vzz_axis": "along c (towards a neighbouring Si)", "isotope": "197Au", "quadrupole_coupling_size_MHz": 893, "highest_NQR_line_MHz": 446}, "Au2": {"Vzz_1e21_V_per_m2": -41.0, "asymmetry": 0.22, "Vzz_axis": "at right angles to c (towards a neighbouring Si)", "isotope": "197Au", "quadrupole_coupling_size_MHz": 542, "highest_NQR_line_MHz": 273}, "Si": {"Vzz_1e21_V_per_m2": 0.36, "asymmetry": 0.0}}}, "structure": {"cell": {"a": 4.81, "c": 10.307}, "sites": [["Ba", "1a", 0, 0, 0], ["Ba", "1b", 0, 0, 0.5], ["Au", "1c", 0.5, 0.5, 0], ["Au", "4i", 0, 0.5, 0.274], ["Si", "2h", 0.5, 0.5, 0.2354]], "relaxed_in": "r²SCAN", "starting_structure": "a calculated one from the Alexandria database"}, "ground_state": {"method": "r²SCAN", "program": "dft", "energy_above_hull_meV_per_atom": 67, "magnetic_order": "none"}, "notes_on_the_results": {"notes": ["By Löwdin's projections in the DFT code, Au1's d orbitals hold 9.66 electrons, and dxy + dx²−y² − (dxz + dyz)/2 − dz² is +0.13, with z along the axis of Vzz; Au2's d orbitals hold 9.67 electrons, and dxy + dx²−y² − (dxz + dyz)/2 − dz² is +0.13, with z along the axis of Vzz. These counts move charge from anions to cations, so they compare only between sites with like neighbours, and to about 0.03 electron. A positive imbalance makes Vzz more positive, but uneven p orbitals, which aren't counted, often outweigh it.", "The gradient at Au1 and Au2 is less sure than the known error says. Those of linear gold(I) were 11 to 38% too small, and those of square-planar gold(III) up to 1.9 mm/s off, most of all where the measured one is near zero.", "At Ba1, Ba2 and Si, a coarser mesh of k-points may change the gradient by up to a quarter, or by 0.04 × 10²¹ V/m² where it is small."]}, "run_times": {"this_property": ["r²SCAN single point with electric field gradients (9 atoms, 1,620 k-points): 2.0 min on 4 vCPUs (Intel Xeon).", "r²SCAN single point with electric field gradients on a coarser k-mesh as a check (9 atoms, 784 k-points): 38 s on 4 vCPUs (Intel Xeon).", "r²SCAN single point (9 atoms, 384 k-points): 23 s on 4 vCPUs (AMD EPYC).", "Together these used 12 vCPU-minutes."]}}